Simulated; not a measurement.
{"formula": "V0.25Ge0.75O2", "space_group": "P4_2/mnm", "property": "random alloy", "of": {"alloy": "V1-xGexO2", "x": 0.75}, "method": {"name": "r²SCAN+U (U = 1 eV on V) on a special quasirandom cell of 48 atoms, at 0 K and without the entropy of mixing; the gap is HSE06's without spin–orbit coupling, from that cell's highest filled level to its lowest empty one", "program": "The DFT code, and icet 4.0 for the arrangement", "known_error": "In our tests on seven magnetic oxides of Ti or V, HSE06's gap was 0.9 to 2.2 eV wider than the measured one."}, "notes": ["The gap is that of one small arrangement, whose outermost levels may lie on a few atoms, so it can differ in a larger cell.", "HSE06 can hold up the moments of an open d shell, and open a false gap in a compound that is really a metal, or make a real gap far too wide.", "r²SCAN+U can choose the wrong magnetic order for an end member, or give one to a crystal that really has none.", "The cell holds only 4 V atoms, so it is a rough stand-in for a random alloy.", "The distances are means over each shared site's 6 nearest atoms.", "The formation energy is relative to diamond Ge, V's fitted energy and O₂'s fitted energy.", "Our list of phases has no other structure of this formula, so none was compared."], "caution": "Some of these results are doubtful; see the notes after them.", "structure": {"cell": {"a": 4.414, "c": 2.906}, "sites": [[{"V": 0.25, "Ge": 0.75}, "2a", 0, 0, 0], ["O", "4f", 0.3048, 0.3048, 0]], "relaxed_in": "r²SCAN+U", "starting_structure": "one between the relaxed VO2 and GeO2, both begun in the structure of VO2, which is a calculated one from the Materials Project"}, "values": {"band_gap_eV": 2.81, "mixing_energy_meV_per_atom": -2.2, "interaction_parameter_eV_per_shared_site": -0.035, "formation_energy_eV_per_atom": -2.054, "net_spin_moment_μB_per_atom": 0.08, "mean_sizes_of_spin_moments_in_atomic_spheres_μB": {"V": 0.83}, "density_g_per_cm3": 5.82, "volume_Å3_per_atom": 9.43, "volume_above_vegards_law_percent": -0.1, "mean_nearest_neighbour_distances_Å": {"V–O": 1.92, "Ge–O": 1.89}}, "ground_state": {"method": "r²SCAN+U", "program": "dft", "energy_above_hull_meV_per_atom": 3}, "notes_on_the_results": {"notes": ["Among measured and predicted phases the hull is of Ge2VO6 (P4_2/mnm) and GeO2 (P4_2/mnm), and lies 5 meV per atom below the end members in this structure, from which the mixing energy is taken.", "The cell's spins were started in the ferromagnetic order that was found for VO2, with its ions' orbitals filled as in the end members. No other start was tried, so a lower state may exist, and a real alloy's spins may be disordered. The mixing energy is taken from each end member's own lowest state, which for GeO2 has no moments.", "A U can give moments to a compound with one d electron that really has none, as it does the metal SrVO₃, and VO₂, whose ions really pair. An end member here has similarly small moments, so the alloy's values may share that doubt.", "The structure is the supercell's average, in VO2's symmetry, and the atoms lie up to 0.04 Å from its sites. A learned potential took the relaxation's first steps, and DFT finished it."]}, "run_times": {"this_property": ["r²SCAN+U single point, 25 runs: from 2 s (6 atoms, 300 k-points, light settings) to 67 s (24 atoms, 100 k-points, spin-polarised, light settings) on 4 vCPUs, summing to 8.5 min.", "r²SCAN+U single point, 8 runs (spin-polarised): from 7 s (24 atoms, 80 k-points, light settings) to 4.9 min (48 atoms, 108 k-points) on 16 vCPUs (AMD EPYC), summing to 6.8 min.", "r²SCAN+U search for the lowest filling of the orbitals, 2 runs (spin-polarised, light settings): 24 s (24 atoms, 18 k-points) and 33 s (6 atoms, 54 k-points) on 4 vCPUs (AMD EPYC).", "r²SCAN+U relaxation, 3 runs (6 atoms): from 16 s (648 k-points, 6 steps) to 26 s (300 k-points, spin-polarised, 7 steps) on 4 vCPUs (AMD EPYC), summing to 60 s.", "r²SCAN+U relaxation, 4 runs (spin-polarised): from 27 s (12 atoms, 160 k-points, 6 steps) to 6.3 min (48 atoms, 50 k-points, 6 steps) on 16 vCPUs (AMD EPYC), summing to 11 min.", "r²SCAN+U single point with band energies, 5 runs (spin-polarised): from 15 s (12 atoms, 330 k-points, bands at 197 k-points) to 8.8 min (48 atoms, 108 k-points, bands at 136 k-points) on 16 vCPUs (AMD EPYC), summing to 22 min.", "r²SCAN+U single point with band energies (12 atoms, 330 k-points, bands at 7 k-points, spin-polarised): 56 s on 4 vCPUs (AMD EPYC).", "The learned potential PET-MAD, first guess at the structure, which DFT may not use (24 atoms): 11 s on 4 vCPUs (Intel Xeon).", "r²SCAN single point, 4 runs: from 5 s (6 atoms, 648 k-points) to 26 s (24 atoms, 168 k-points) on 4 vCPUs (AMD EPYC), summing to 79 s.", "r²SCAN relaxation, 2 runs (24 atoms, 42 k-points): 9 s (4 steps) and 16 s (7 steps) on 16 vCPUs (AMD EPYC).", "r²SCAN relaxation, 2 runs (24 atoms): 20 s (30 k-points, 2 steps) and 80 s (36 k-points, 9 steps) on 4 vCPUs (AMD EPYC).", "r²SCAN single point with band energies, 2 runs (6 atoms, 648 k-points): 5 s (bands at 3 k-points) and 6 s (bands at 118 k-points) on 4 vCPUs (AMD EPYC).", "The learned potential PET-OMat, relaxations of the shaken end members, with the choice of their supercell (48 atoms): 20 s on 4 vCPUs (Intel Xeon).", "icet and the learned potential PET-OMat, search for a special quasirandom structure, and its relaxation to start DFT from (48 atoms): 17 s on 4 vCPUs (Intel Xeon).", "HSE06 single point with band energies (48 atoms, 24 k-points, bands at 5 k-points, spin-polarised): 14 min on 32 vCPUs (AMD EPYC).", "Together these used 19 vCPU-hours.", "Its runs, timed or not, include those on its pure end members."]}}